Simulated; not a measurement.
{"material": "amorphous Zr₀.₆Tm₀.₄O₁.₅₄N₀.₁₇ on Si", "family": "amorphous insulators on silicon, germanium and other cubic channels", "design": {"channel": "Si", "host": "Zr", "guest": "Tm", "share": 0.4, "nitrogen": 0.1}, "what": "one periodic stack of amorphous Zr₀.₆Tm₀.₄O₁.₅₄N₀.₁₇ and Si(001), with two interfaces", "formula": "Tm16Zr24N8O76Si88", "method": "A stack is periodic, with two abrupt interfaces on Si(001), and has no native oxide, interlayer, hydrogen or fixed charge. The insulator has just enough extra anions to take the electrons of the faces' cut bonds. The insulator was melted and quenched between the faces by the learned potential PET-MAD, with every mass set to 25 u, under restraints that keep the channel whole, its back bonds free of anions, the anions apart and the film unpolarised. Then r²SCAN relaxed it for up to about eight steps at one k-point, with the channel's inner planes held, and lined up the two sides by the potentials at their atoms. The insulator's edges are medians over 6 cells of the glass alone, which PET-MAD quenched and r²SCAN relaxed. They are from PBE0 with 1/ε∞ of exact exchange, in one snapshot of PET-MAD's zero-point and 300 K vibrations. The channel's edges are HSE06's at r²SCAN's lattice, with the valence edge raised as spin–orbit coupling raises r²SCAN's. The code is our DFT code, but for the channel's lattice and spin–orbit shift and the glass's ε∞, which are VASP's.", "check_against_measurements": {"summary": "This method failed its check, against internal photoemission from one group on 12 channels and photoemission from seven groups on silicon. Between channels, a change in the insulator's conduction edge over the channel's valence edge was 0.68 eV off (root mean square), where 0.5 was allowed and predicting no change gives 0.70. A change of insulator was 0.69 eV off for electrons, against 0.64, and 0.87 for holes, against 0.92. Without silica, both were about twice as far off as predicting no change. Against internal photoemission, the conduction edges of insulators other than silica lay 0.5 eV too low on silicon, on average, and 0.5 eV too high on germanium. Barriers for holes were 0.7 eV too high on average, and Al₂O₃'s and HfO₂'s on silicon 0.9 to 2.3 eV too high. Nine of the alloy channels weren't compared, SiGe among them. The channel's gap, which the barrier for electrons subtracts, is unchecked, as are the density, the permittivity and the bonds.", "properties": {}}, "known_limit": "Where our DFT code holds a lanthanide's 4f shell in the core, it uses pslibrary's PAW files with an added f projector. That projector was set by agreement with VASP, so a repeat in VASP isn't wholly independent.", "caveats": ["The potential feels no long-range field, and it sets where the ions near the interface end up, and so the interface's dipole. Melting eight pairs again in r²SCAN moved their mean barriers by up to 0.7 eV, and the standard errors leave that out.", "A stack has a gap if r²SCAN gives it over 0.3 eV at its one k-point. The others are averaged in, and the mean is unsound if they are the majority.", "The learned potential treated Tm as Lu. DFT has Tm with its 4f shell in the core, so the edges leave out any 4f levels.", "By our own rule, a cell is partly crystallised if its cations' strongest Bragg peak is over half a perfect crystal's. Glassy ones have 0.15 to 0.4 of it, and some lie between.", "The hybrid's gaps of these glasses can miss those of real films by about 2 eV either way. Silica's is 9.9 eV against a measured 8.9 (Afanas'ev and Stesmans, 2000)."], "why_null": "On silicon, melts by this potential put the conduction edges of Al₂O₃, AlN and ZrO₂ 0.9 to 1.7 eV below those from internal photoemission, so such melts' barriers are left null where the cations are mostly Al or mostly Zr.", "against_photoemission": "This very pair wasn't compared. In the check's ZrO₂ on Si, the insulator's conduction edge over the channel's valence edge is 0.57 eV below the median of 3 series of measurements (whose values span 1.0 eV), and the barrier for holes is 0.30 eV above the median of 3 series of measurements (whose values span 0.6 eV). Nitrogen moves the valence edge, and this design may miss by another amount.", "this_stack": {"electron_barrier_ev": null, "hole_barrier_ev": null, "r2scan_gap_at_one_k_point_ev": 1.098}, "mean_of_all_stacks": {"electron_barrier_ev": null, "hole_barrier_ev": null, "percent_with_a_gap": 100.0}, "partly_crystallised": false, "strongest_bragg_peak_of_the_cations": 0.338, "mean_atom_of_the_channel_faces": {"bonds_to_insulator_anions": 2.062, "bonds_to_insulator_cations": 0.0, "bonds_along_the_face": 0.0, "share_with_under_four_bonds": 0.0}, "largest_force_left_ev_angstrom": 0.16, "quench_ps": 14.4, "structure_from_learned_potential": {"lattice_angstrom": [[10.88, 0.0, 0.0], [0.0, 10.88, 0.0], [0.0, 0.0, 29.397]], "sites_fractional": [["Si", 0.976, 0.9629, 0.462], ["Si", 0.276, 0.2669, 0.4692], ["Si", 0.0317, 0.5165, 0.4628], ["Si", 0.2296, 0.7278, 0.4592], ["Si", 0.5306, 0.0205, 0.4666], ["Si", 0.7341, 0.2347, 0.4652], ["Si", 0.474, 0.4756, 0.4665], ["Si", 0.7553, 0.7701, 0.4645], ["Si", 0.1369, 0.3719, 0.4176], ["Si", 0.376, 0.1214, 0.4218], ["Si", 0.1178, 0.8656, 0.4134], ["Si", 0.3756, 0.6185, 0.4169], ["Si", 0.6225, 0.3751, 0.4193], ["Si", 0.8775, 0.1236, 0.4201], ["Si", 0.6248, 0.8788, 0.4161], ["Si", 0.8726, 0.6216, 0.4211], ["Si", 0.0025, 0.2498, 0.3726], ["Si", 0.2496, 0.9998, 0.3723], ["Si", 0.9925, 0.7423, 0.3694], ["Si", 0.2508, 0.4993, 0.3692], ["Si", 0.4983, 0.2474, 0.3722], ["Si", 0.7529, 0.0026, 0.3706], ["Si", 0.499, 0.7491, 0.3714], ["Si", 0.7482, 0.499, 0.3725], ["Si", 0.125, 0.125, 0.3238], ["Si", 0.375, 0.375, 0.3238], ["Si", 0.125, 0.625, 0.3238], ["Si", 0.375, 0.875, 0.3238], ["Si", 0.625, 0.125, 0.3238], ["Si", 0.875, 0.375, 0.3238], ["Si", 0.625, 0.625, 0.3238], ["Si", 0.875, 0.875, 0.3238], ["Si", 0.0, 0.0, 0.2776], ["Si", 0.25, 0.25, 0.2776], ["Si", 0.0, 0.5, 0.2776], ["Si", 0.25, 0.75, 0.2776], ["Si", 0.5, 0.0, 0.2776], ["Si", 0.75, 0.25, 0.2776], ["Si", 0.5, 0.5, 0.2776], ["Si", 0.75, 0.75, 0.2776], ["Si", 0.125, 0.375, 0.2313], ["Si", 0.375, 0.125, 0.2313], ["Si", 0.125, 0.875, 0.2313], ["Si", 0.375, 0.625, 0.2313], ["Si", 0.625, 0.375, 0.2313], ["Si", 0.875, 0.125, 0.2313], ["Si", 0.625, 0.875, 0.2313], ["Si", 0.875, 0.625, 0.2313], ["Si", 0.0, 0.25, 0.185], ["Si", 0.25, 0.0, 0.185], ["Si", 0.0, 0.75, 0.185], ["Si", 0.25, 0.5, 0.185], ["Si", 0.5, 0.25, 0.185], ["Si", 0.75, 0.0, 0.185], ["Si", 0.5, 0.75, 0.185], ["Si", 0.75, 0.5, 0.185], ["Si", 0.125, 0.125, 0.1388], ["Si", 0.375, 0.375, 0.1388], ["Si", 0.125, 0.625, 0.1388], ["Si", 0.375, 0.875, 0.1388], ["Si", 0.625, 0.125, 0.1388], ["Si", 0.875, 0.375, 0.1388], ["Si", 0.625, 0.625, 0.1388], ["Si", 0.875, 0.875, 0.1388], ["Si", 0.9987, 0.0012, 0.0922], ["Si", 0.253, 0.2483, 0.0908], ["Si", 0.9991, 0.5015, 0.093], ["Si", 0.2458, 0.7533, 0.0955], ["Si", 0.4965, 0.0086, 0.09], ["Si", 0.7476, 0.2498, 0.092], ["Si", 0.4976, 0.5038, 0.0919], ["Si", 0.7481, 0.7487, 0.0916], ["Si", 0.1205, 0.3707, 0.0477], ["Si", 0.3832, 0.1429, 0.0387], ["Si", 0.129, 0.877, 0.048], ["Si", 0.3621, 0.6289, 0.0491], ["Si", 0.6316, 0.3868, 0.0467], ["Si", 0.8678, 0.1186, 0.0454], ["Si", 0.6144, 0.871, 0.0463], ["Si", 0.8855, 0.6341, 0.0455], ["Si", 0.976, 0.2642, 0.0023], ["Si", 0.2673, 0.9864, 0.0019], ["Si", 0.0208, 0.7493, 0.9967], ["Si", 0.2152, 0.524, 0.0045], ["Si", 0.5224, 0.2822, 0.9909], ["Si", 0.7679, 0.961, 0.0028], ["Si", 0.4624, 0.7698, 0.002], ["Si", 0.7832, 0.4873, 0.0019], ["O", 0.9662, 0.156, 0.5769], ["O", 0.2488, 0.3696, 0.5943], ["Zr", 0.4374, 0.5493, 0.9238], ["O", 0.2746, 0.6731, 0.9036], ["N", 0.9768, 0.5834, 0.6848], ["Zr", 0.8259, 0.5974, 0.7202], ["Zr", 0.6258, 0.2468, 0.8097], ["O", 0.0822, 0.7409, 0.7588], ["O", 0.4153, 0.0168, 0.6485], ["O", 0.8008, 0.1941, 0.7794], ["Zr", 0.4377, 0.6974, 0.7327], ["N", 0.6699, 0.3865, 0.5894], ["O", 0.9391, 0.4462, 0.8736], ["N", 0.0027, 0.1984, 0.8332], ["Zr", 0.0095, 0.0754, 0.6379], ["Zr", 0.2322, 0.872, 0.9075], ["Tm", 0.4937, 0.0499, 0.7152], ["Tm", 0.966, 0.3795, 0.6649], ["O", 0.147, 0.0113, 0.7534], ["O", 0.194, 0.2072, 0.5099], ["O", 0.6949, 0.0622, 0.5765], ["O", 0.9147, 0.5694, 0.7837], ["O", 0.9304, 0.0665, 0.7129], ["O", 0.3601, 0.8721, 0.9802], ["O", 0.7099, 0.964, 0.8588], ["O", 0.1125, 0.8251, 0.584], ["Tm", 0.5513, 0.8766, 0.8264], ["O", 0.7298, 0.9722, 0.9481], ["Zr", 0.5097, 0.016, 0.5846], ["O", 0.8445, 0.2092, 0.6488], ["O", 0.8335, 0.7946, 0.7185], ["O", 0.2272, 0.0469, 0.8713], ["Zr", 0.2006, 0.9317, 0.545], ["O", 0.2308, 0.4444, 0.6985], ["Zr", 0.7774, 0.5448, 0.8845], ["O", 0.3264, 0.1834, 0.7091], ["O", 0.3686, 0.8706, 0.5807], ["O", 0.0467, 0.8006, 0.9417], ["O", 0.6312, 0.1292, 0.4792], ["O", 0.9284, 0.9007, 0.7999], ["O", 0.8784, 0.3743, 0.9921], ["Tm", 0.273, 0.8702, 0.6436], ["O", 0.789, 0.2922, 0.5127], ["Zr", 0.6474, 0.1144, 0.9035], ["Tm", 0.4028, 0.3657, 0.7275], ["Tm", 0.3497, 0.2912, 0.8487], ["O", 0.1253, 0.5827, 0.8325], ["O", 0.387, 0.8572, 0.8654], ["O", 0.1975, 0.0161, 0.9541], ["N", 0.8574, 0.7142, 0.8753], ["O", 0.0203, 0.2151, 0.9536], ["Zr", 0.142, 0.1943, 0.7383], ["O", 0.5904, 0.2232, 0.7339], ["O", 0.4753, 0.3559, 0.7964], ["Zr", 0.9994, 0.7144, 0.6269], ["Zr", 0.5491, 0.5236, 0.8138], ["O", 0.8603, 0.8851, 0.629], ["O", 0.5905, 0.5829, 0.8794], ["O", 0.538, 0.8415, 0.7073], ["O", 0.1467, 0.8182, 0.8475], ["Tm", 0.4651, 0.3857, 0.5632], ["O", 0.9271, 0.3965, 0.5946], ["O", 0.1276, 0.627, 0.4772], ["O", 0.5077, 0.691, 0.9587], ["O", 0.272, 0.4788, 0.9558], ["Tm", 0.6189, 0.4682, 0.6556], ["Zr", 0.9882, 0.7235, 0.8214], ["Tm", 0.1295, 0.5052, 0.9021], ["Zr", 0.6999, 0.8375, 0.6684], ["O", 0.6065, 0.1799, 0.9662], ["O", 0.9582, 0.0068, 0.8899], ["O", 0.7512, 0.5348, 0.9508], ["O", 0.1423, 0.6049, 0.6144], ["O", 0.3193, 0.5734, 0.773], ["O", 0.6788, 0.0283, 0.6873], ["O", 0.0802, 0.879, 0.6692], ["Zr", 0.7663, 0.1771, 0.7095], ["O", 0.2602, 0.2146, 0.7923], ["O", 0.6159, 0.8349, 0.6004], ["O", 0.8728, 0.6761, 0.5791], ["O", 0.6884, 0.7365, 0.5136], ["N", 0.7128, 0.4255, 0.8218], ["O", 0.8779, 0.8568, 0.9904], ["Zr", 0.8737, 0.8652, 0.9175], ["O", 0.0591, 0.9827, 0.507], ["N", 0.1001, 0.2147, 0.6672], ["O", 0.7819, 0.4071, 0.6991], ["O", 0.9886, 0.4542, 0.5109], ["Tm", 0.7843, 0.8661, 0.5624], ["O", 0.4407, 0.3763, 0.6542], ["Zr", 0.2905, 0.5241, 0.637], ["O", 0.327, 0.6956, 0.6766], ["Tm", 0.8169, 0.5016, 0.5496], ["O", 0.7654, 0.2043, 0.8652], ["O", 0.4388, 0.5761, 0.5966], ["O", 0.5618, 0.7014, 0.7942], ["Tm", 0.2866, 0.9944, 0.805], ["O", 0.3434, 0.8094, 0.7793], ["O", 0.5282, 0.544, 0.5125], ["Tm", 0.4869, 0.724, 0.5475], ["Zr", 0.874, 0.0641, 0.8294], ["O", 0.489, 0.3883, 0.9532], ["O", 0.2899, 0.7937, 0.5041], ["O", 0.3807, 0.5018, 0.8579], ["Tm", 0.1192, 0.5445, 0.747], ["O", 0.6973, 0.6475, 0.669], ["O", 0.1059, 0.6159, 0.9844], ["O", 0.4441, 0.1842, 0.5799], ["O", 0.8593, 0.8755, 0.4845], ["Tm", 0.0833, 0.3138, 0.5545], ["Zr", 0.7796, 0.2303, 0.5813], ["Zr", 0.9096, 0.3558, 0.8121], ["O", 0.53, 0.5281, 0.7285], ["Tm", 0.3007, 0.2016, 0.6355], ["O", 0.5009, 0.9557, 0.5159], ["Zr", 0.0007, 0.8946, 0.7321], ["Zr", 0.0933, 0.1617, 0.8942], ["N", 0.5158, 0.1793, 0.863], ["Zr", 0.2878, 0.684, 0.8299], ["O", 0.188, 0.3227, 0.8888], ["O", 0.4812, 0.0182, 0.7863], ["O", 0.1904, 0.0452, 0.605], ["O", 0.0254, 0.3539, 0.7528], ["N", 0.3834, 0.3654, 0.4909]]}, "structure_after_r2scan": {"lattice_angstrom": [[10.88, 0.0, 0.0], [0.0, 10.88, 0.0], [0.0, 0.0, 29.397]], "sites_fractional": [["Si", 0.9811, 0.9604, 0.4637], ["Si", 0.2717, 0.2735, 0.4663], ["Si", 0.0298, 0.5198, 0.4615], ["Si", 0.2349, 0.7231, 0.4581], ["Si", 0.5303, 0.0215, 0.4648], ["Si", 0.7344, 0.234, 0.4635], ["Si", 0.4795, 0.4739, 0.4644], ["Si", 0.7561, 0.7703, 0.4627], ["Si", 0.1346, 0.3766, 0.416], ["Si", 0.3741, 0.1234, 0.4216], ["Si", 0.1227, 0.8663, 0.4144], ["Si", 0.3803, 0.6177, 0.4157], ["Si", 0.625, 0.3737, 0.4174], ["Si", 0.883, 0.1233, 0.4215], ["Si", 0.6253, 0.8794, 0.4151], ["Si", 0.8726, 0.6228, 0.4201], ["Si", 0.0028, 0.2505, 0.372], ["Si", 0.2508, 0.0007, 0.3719], ["Si", 0.995, 0.7448, 0.3695], ["Si", 0.2517, 0.5008, 0.3684], ["Si", 0.4979, 0.247, 0.3714], ["Si", 0.7557, 0.0041, 0.3707], ["Si", 0.5002, 0.7501, 0.3703], ["Si", 0.7492, 0.4994, 0.3713], ["Si", 0.125, 0.125, 0.3238], ["Si", 0.375, 0.375, 0.3238], ["Si", 0.125, 0.625, 0.3238], ["Si", 0.375, 0.875, 0.3238], ["Si", 0.625, 0.125, 0.3238], ["Si", 0.875, 0.375, 0.3238], ["Si", 0.625, 0.625, 0.3238], ["Si", 0.875, 0.875, 0.3238], ["Si", 0.0, 0.0, 0.2776], ["Si", 0.25, 0.25, 0.2776], ["Si", 0.0, 0.5, 0.2776], ["Si", 0.25, 0.75, 0.2776], ["Si", 0.5, 0.0, 0.2776], ["Si", 0.75, 0.25, 0.2776], ["Si", 0.5, 0.5, 0.2776], ["Si", 0.75, 0.75, 0.2776], ["Si", 0.125, 0.375, 0.2313], ["Si", 0.375, 0.125, 0.2313], ["Si", 0.125, 0.875, 0.2313], ["Si", 0.375, 0.625, 0.2313], ["Si", 0.625, 0.375, 0.2313], ["Si", 0.875, 0.125, 0.2313], ["Si", 0.625, 0.875, 0.2313], ["Si", 0.875, 0.625, 0.2313], ["Si", 0.0, 0.25, 0.185], ["Si", 0.25, 0.0, 0.185], ["Si", 0.0, 0.75, 0.185], ["Si", 0.25, 0.5, 0.185], ["Si", 0.5, 0.25, 0.185], ["Si", 0.75, 0.0, 0.185], ["Si", 0.5, 0.75, 0.185], ["Si", 0.75, 0.5, 0.185], ["Si", 0.125, 0.125, 0.1388], ["Si", 0.375, 0.375, 0.1388], ["Si", 0.125, 0.625, 0.1388], ["Si", 0.375, 0.875, 0.1388], ["Si", 0.625, 0.125, 0.1388], ["Si", 0.875, 0.375, 0.1388], ["Si", 0.625, 0.625, 0.1388], ["Si", 0.875, 0.875, 0.1388], ["Si", 0.9996, 0.0003, 0.0917], ["Si", 0.2537, 0.2471, 0.0906], ["Si", 0.9995, 0.5011, 0.0934], ["Si", 0.2461, 0.7539, 0.0945], ["Si", 0.4968, 0.0074, 0.0893], ["Si", 0.7489, 0.2486, 0.0916], ["Si", 0.4991, 0.502, 0.0919], ["Si", 0.7484, 0.7479, 0.0915], ["Si", 0.1209, 0.3709, 0.0482], ["Si", 0.3827, 0.1414, 0.0367], ["Si", 0.1292, 0.8784, 0.0458], ["Si", 0.3629, 0.6259, 0.0487], ["Si", 0.6333, 0.386, 0.0459], ["Si", 0.8699, 0.1179, 0.0442], ["Si", 0.6143, 0.8682, 0.0452], ["Si", 0.886, 0.633, 0.0456], ["Si", 0.9797, 0.265, 0.0018], ["Si", 0.2679, 0.9854, 0.9982], ["Si", 0.0198, 0.748, 0.9961], ["Si", 0.2146, 0.5225, 0.0041], ["Si", 0.5238, 0.2783, 0.9912], ["Si", 0.7702, 0.9576, 0.0025], ["Si", 0.4624, 0.7639, 0.0007], ["Si", 0.7868, 0.4852, 0.0016], ["O", 0.9645, 0.1569, 0.575], ["O", 0.2561, 0.3597, 0.5905], ["Zr", 0.4382, 0.5408, 0.9231], ["O", 0.271, 0.6655, 0.9037], ["N", 0.9714, 0.5935, 0.6856], ["Zr", 0.8197, 0.5972, 0.7202], ["Zr", 0.6323, 0.2453, 0.8082], ["O", 0.0736, 0.7407, 0.7572], ["O", 0.4159, 0.0204, 0.6467], ["O", 0.8038, 0.1838, 0.7788], ["Zr", 0.4296, 0.6934, 0.7313], ["N", 0.6604, 0.3883, 0.5895], ["O", 0.9406, 0.4469, 0.8727], ["N", 0.0083, 0.1979, 0.8325], ["Zr", 0.0058, 0.0762, 0.6351], ["Zr", 0.2273, 0.8471, 0.9092], ["Tm", 0.4883, 0.0505, 0.715], ["Tm", 0.9718, 0.3918, 0.6607], ["O", 0.1401, 0.0195, 0.7511], ["O", 0.1818, 0.2208, 0.5058], ["O", 0.697, 0.0613, 0.5754], ["O", 0.9126, 0.5712, 0.7832], ["O", 0.9263, 0.0618, 0.7082], ["O", 0.3584, 0.8655, 0.9791], ["O", 0.7213, 0.9612, 0.8607], ["O", 0.1413, 0.7881, 0.5887], ["Tm", 0.5454, 0.8871, 0.8305], ["O", 0.7309, 0.9723, 0.948], ["Zr", 0.5127, 0.0162, 0.5827], ["O", 0.841, 0.2108, 0.6473], ["O", 0.821, 0.7966, 0.7195], ["O", 0.2478, 0.0913, 0.8596], ["Zr", 0.2044, 0.909, 0.5472], ["O", 0.2077, 0.4381, 0.6953], ["Zr", 0.7789, 0.5448, 0.8845], ["O", 0.326, 0.1836, 0.7074], ["O", 0.374, 0.8693, 0.5808], ["O", 0.0466, 0.7938, 0.9399], ["O", 0.6318, 0.1287, 0.4774], ["O", 0.9303, 0.9025, 0.7983], ["O", 0.8809, 0.3726, 0.9887], ["Tm", 0.2793, 0.8667, 0.6452], ["O", 0.7832, 0.2955, 0.5113], ["Zr", 0.6562, 0.117, 0.9031], ["Tm", 0.3812, 0.3737, 0.7314], ["Tm", 0.3415, 0.2697, 0.8442], ["O", 0.1266, 0.5851, 0.8311], ["O", 0.3759, 0.8529, 0.8629], ["O", 0.2071, 0.0103, 0.9472], ["N", 0.8568, 0.7141, 0.8736], ["O", 0.0343, 0.2161, 0.9543], ["Zr", 0.1381, 0.2022, 0.7346], ["O", 0.5947, 0.2149, 0.7352], ["O", 0.4797, 0.3507, 0.7974], ["Zr", 0.0001, 0.7031, 0.6254], ["Zr", 0.55, 0.5196, 0.812], ["O", 0.8597, 0.8792, 0.6285], ["O", 0.5931, 0.5733, 0.8787], ["O", 0.5218, 0.8379, 0.7034], ["O", 0.1472, 0.8232, 0.847], ["Tm", 0.4563, 0.3858, 0.5605], ["O", 0.9105, 0.3908, 0.5909], ["O", 0.1295, 0.6266, 0.4766], ["O", 0.505, 0.6878, 0.9561], ["O", 0.2711, 0.4756, 0.9556], ["Tm", 0.615, 0.4644, 0.6576], ["Zr", 0.9872, 0.7245, 0.8195], ["Tm", 0.1261, 0.5023, 0.9012], ["Zr", 0.6946, 0.8355, 0.6669], ["O", 0.6097, 0.1793, 0.9653], ["O", 0.9685, 0.005, 0.8897], ["O", 0.7547, 0.5392, 0.9512], ["O", 0.1037, 0.5472, 0.6141], ["O", 0.3142, 0.557, 0.7691], ["O", 0.6751, 0.0237, 0.6868], ["O", 0.0821, 0.8738, 0.6681], ["Zr", 0.7689, 0.1704, 0.708], ["O", 0.2488, 0.284, 0.7807], ["O", 0.616, 0.8324, 0.5984], ["O", 0.8721, 0.6746, 0.5775], ["O", 0.6897, 0.736, 0.5118], ["N", 0.7166, 0.4236, 0.8193], ["O", 0.879, 0.8526, 0.988], ["Zr", 0.8708, 0.8669, 0.9153], ["O", 0.0593, 0.9657, 0.5112], ["N", 0.099, 0.2149, 0.6633], ["O", 0.7814, 0.414, 0.6964], ["O", 0.9823, 0.4599, 0.5094], ["Tm", 0.7847, 0.8652, 0.5615], ["O", 0.4285, 0.3899, 0.6567], ["Zr", 0.278, 0.5148, 0.6342], ["O", 0.3161, 0.6816, 0.6746], ["Tm", 0.8038, 0.5042, 0.5463], ["O", 0.772, 0.2084, 0.8641], ["O", 0.4148, 0.5769, 0.5898], ["O", 0.5224, 0.7055, 0.8008], ["Tm", 0.2638, 0.9635, 0.804], ["O", 0.3133, 0.7901, 0.7731], ["O", 0.5386, 0.5386, 0.5105], ["Tm", 0.4849, 0.7214, 0.545], ["Zr", 0.8807, 0.063, 0.8294], ["O", 0.4892, 0.382, 0.9524], ["O", 0.3009, 0.7811, 0.504], ["O", 0.3819, 0.5039, 0.8562], ["Tm", 0.1121, 0.541, 0.7475], ["O", 0.6892, 0.6467, 0.6684], ["O", 0.1039, 0.6134, 0.984], ["O", 0.4458, 0.1838, 0.5784], ["O", 0.8597, 0.875, 0.4829], ["Tm", 0.0792, 0.322, 0.5537], ["Zr", 0.7758, 0.2367, 0.5805], ["Zr", 0.9099, 0.3533, 0.812], ["O", 0.535, 0.5317, 0.7338], ["Tm", 0.3001, 0.1951, 0.6338], ["O", 0.4998, 0.9575, 0.5143], ["Zr", 0.9939, 0.8912, 0.7286], ["Zr", 0.1019, 0.1609, 0.8936], ["N", 0.5262, 0.1614, 0.8587], ["Zr", 0.2958, 0.671, 0.8278], ["O", 0.1905, 0.3258, 0.8864], ["O", 0.4544, 0.9993, 0.7839], ["O", 0.1868, 0.0311, 0.6036], ["O", 0.0089, 0.353, 0.7494], ["N", 0.3827, 0.3683, 0.4875]]}, "definitions": "The barrier for holes is the channel's valence edge less the insulator's, and that for electrons is the insulator's conduction edge less the channel's. By our own rule, the glass's valence edge passes over one filled level for every 20 anions, which in oxides usually puts it 0.2 to 0.7 eV under the highest, and with nitrogen can put it further. Its conduction edge passes over up to as many empty levels that are spread over fewer than ten atoms.", "run_times": ["r²SCAN and HSE06 on the channel's crystal in our DFT code (8 atoms): 26 s on 16 vCPUs (Intel Xeon).", "melt, quench and vibrations of the glass with PET-MAD, 6 runs (95 atoms): 1,301 to 2,140 s each on 4 vCPUs (AMD EPYC, Intel Xeon).", "r²SCAN relaxation of the glass in our DFT code, 6 runs (95 atoms): 173 to 397 s each on 16 vCPUs (AMD EPYC, Intel Xeon).", "levels of the glass in our DFT code, once with HSE06 and twice with dielectric-dependent PBE0, 6 runs (95 atoms): 188 to 353 s each on 16 vCPUs (AMD EPYC, Intel Xeon).", "melt and quench of the insulator on the channel with PET-MAD, 10 runs (212 atoms): 607 to 1,398 s each on 16 vCPUs (AMD EPYC, Intel Xeon).", "r²SCAN relaxation of the stack in our DFT code, 10 runs (212 atoms): 144 to 315 s each on 16 vCPUs (AMD EPYC, Intel Xeon)."]}